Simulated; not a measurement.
{"reaction": "[TiO(C₆H₄O₂)(OH)₂]²⁻ + C₆H₆O₂ ⇌ [Ti(C₆H₄O₂)₂(OH)₂]²⁻ + H₂O", "what": "Exchange of hydroxide, oxide or water for C₆H₆O₂, to give Ti(IV) with 2 × catecholate, at a net charge of −2", "ligand": {"name": "catecholate", "as_a_neutral_molecule": "C₆H₆O₂", "SMILES_without_its_movable_protons,_and_with_its_donors_numbered": "[O-:1]c1ccccc1[O-:2]"}, "about": "An equilibrium in water at 25 °C and infinite dilution, of the sort that decides what wet etches, cleans and polishes dissolve and keep in solution. A complex here has one central atom, and is given in its lowest form found, with whatever number of bound waters that has. Ions and ligands are crossed to fill series, so many of these species would really precipitate, polymerise or react further, or form too slowly to be seen, and none of that is considered.", "series": ["Exchange of hydroxide, oxide or water for C₆H₆O₂, to give M(IV) with 2 × catecholate, at a net charge of −2", "Exchange of hydroxide, oxide or water for L, with a charge of 0, to give Ti(IV) with 2 × L, at a net charge of −2", "Exchange of hydroxide, oxide or water for C₆H₆O₂, to give Ti(IV) with n × catecholate, at a net charge of −2", "Exchange of hydroxide, oxide or water for C₆H₆O₂, to give Ti(IV) with 2 × catecholate, at a net charge of q"], "method": {"solvent": "There are two models of the water, both inside a continuum. The fuller one gives each solute 12 explicit outer waters, beyond any that are bound to its centre. The other has no outer waters. The continuum has no hydrogen bonds, and hydrates small or highly charged ions too weakly, so without outer waters a reaction that neutralises charge is often too favourable by many powers of ten.", "structures": "The learned potential OrbMol-v2, with a cheap continuum and corrections from DFT, searched the number of bound waters, the donors, the protons' places, the shape and the conformation. The lowest forms were then relaxed in B3LYP-D4 by PySCF, in C-PCM water with SMD's radii, with def2-SVP on H to F, def2-TZVP on heavier atoms (less the main groups' f functions), and diffuse functions on N, chalcogens and halogens. They were ranked by their free energy in ωB97M-V, the main method, less 8 kJ/mol for each bound water, which is our estimate of its gain from outer waters. The lowest was given outer waters, as were any close second and any likely form with one or two more bound waters, which may last only among outer ones. The lowest of those was then taken, by that method and the potential's vibrations, or by DFT's own where those were in doubt. It's used in every method. The model with no outer waters uses the form from which that cluster was begun, which needn't be its own lowest. Except under its clusters, a species is described below as it is with no outer waters.", "outer_waters": "The learned potential searched about 250 arrangements of the outer waters on that form, and B3LYP-D4 relaxed the whole of the likeliest cluster in which the solute keeps its protons and ligands. Its vibrations are from one-sided differences of DFT's forces, less the potential's estimate of their anharmonic error. A solute X has the chemical potential of X(H₂O)₁₂, less that of (H₂O)₁₂ at a twelfth of the liquid's concentration. One minimum so stands for the liquid's many arrangements. Bound waters may come off as it relaxes, which leaves more than 12 outer ones, and those further ones are subtracted at water's own chemical potential. The solute's conformation isn't searched again among the waters, so it may keep an inner hydrogen bond that they would really open. A free ligand, or an ion with only water's ligands, usually has the mean of two or three independent searches. Any CCSD(T) value with outer waters is ωB97M-V's, plus what CCSD(T) changes in the reaction without them, in which each proton is for this counted as H₃O⁺ less H₂O. There is none if a species has another form among the waters.", "free_energies": "All methods share the terms for nuclear motion: a rigid rotor with B3LYP-D4's unscaled harmonic vibrations, from differences of its forces, with Grimme's free-rotor entropy for modes under about 100 cm⁻¹. Small imaginary wavenumbers, which waters' nearly free turns often give, count as real. The terms include the spin's multiplicity and the symmetry number, which for a complex and its clusters is that of its donors on the nearest ideal polyhedron, halved if it's chiral and its ligand isn't. A linear complex has the whole molecule's, if that is larger. Other forms, conformers and orbital degeneracy aren't counted. Solutes are at 1 mol/L, and water is the pure liquid.", "stand_ins": "So it searched again, with a closed-shell element standing in for the centre, for the forms and outer waters of [TiO(C₆H₄O₂)(OH)₂]²⁻, and for the forms and outer waters of [Ti(C₆H₄O₂)₂(OH)₂]²⁻. DFT relaxed both results with the real element, and the second was taken if it was clearly lower or a new form.", "energies": "Final energies are single points by PySCF, in the def2-TZVPD basis with density fitting, in SMD's continuum of water at 25 °C, with SMD18's radii for Br and I and at least 2 Å for each metal. Elements past Kr have def2's scalar-relativistic core potentials, and there is no other relativity, no spin–orbit coupling and no counterpoise correction. The second continuum is C-PCM, with 1.2 times the van der Waals radii (1.32 Å for H, and at least 2.4 Å for metals) and no surface tensions. The values in a vacuum are on the same structures. There most ions with two or more negative charges don't bind their last electrons, which only the basis holds in.", "water": "With outer waters, a water molecule's chemical potential is the step from (H₂O)₁₂ to (H₂O)₁₃, by the means of about 16 searches of each. Without them, it's that of one molecule in the continuum, at 55.34 mol/L.", "properties": "Charges, spins and Wiberg's bond orders are of ωB97M-V's orbitals in SMD, in intrinsic atomic orbitals that are built on the free atoms' Hartree–Fock orbitals. The frontier levels are that calculation's too, where the lowest empty one is often a diffuse state, and the dipole is about the centre of mass.", "tests": "Of 464 species that were searched again with twice the starts, 13 came out over 14 kJ/mol lower with outer waters, which is 2.5 powers of ten in a constant, and 13 as much higher. The largest fall was 25 kJ/mol. Of 925 searches of outer waters on ions that had several, 1 ended over 25 kJ/mol above their middle one, or the lower of two. Such a stray is left out, but wouldn't be noticed in a complex with a ligand, which nearly always has only one. In 189 reactions with no outer waters, ωB97M-V/def2-QZVPPD was 2.9 kJ/mol from the main method on average (4.2% of their free energies' mean size). In 189 reactions with no outer waters, ωB97M-V by Psi4 was 0.9 kJ/mol from the main method on average (1.3% of their free energies' mean size).", "runs": "The runs below include those on rival forms, whose warnings needn't apply to the forms that are used."}, "results": [{"model": "with 12 outer waters", "equation": "[TiO(C₆H₄O₂)(OH)₂]²⁻ + C₆H₆O₂ ⇌ [Ti(C₆H₄O₂)₂(OH)₂]²⁻ + H₂O", "known_error": "We found too few measured constants of this sort to check it. As a rough guide, this is the check of our binding constants. Against 553 binding constants that were measured, or follow from measured constants, ωB97M-V's values with 12 outer waters were 2.5 powers of ten off on average (50% of their mean size), with a mean error of +1.8.", "scatter": "Independent searches of one solute's outer waters scatter by about 6 kJ/mol, which here is a standard deviation of about 1.5 in the value.", "log₁₀ K of exchange": {"ωB97M-V": 10.8, "PBE0-D3(BJ)": 10.6, "r²SCAN-D4": 11.5}, "agreement": "The 3 methods agree in sign, and span 0.9, or 8% of ωB97M-V's value. They share the structures and the model of the water, whose errors aren't in that spread."}, {"model": "with no outer waters", "equation": "[TiO(C₆H₄O₂)(OH)₂]²⁻ + C₆H₆O₂ ⇌ [Ti(C₆H₄O₂)₂(OH)₂]²⁻ + H₂O", "known_error": "We found too few measured constants of this sort to check it. As a rough guide, this is the check of our binding constants. Against 553 binding constants that were measured, or follow from measured constants, ωB97M-V's values with no outer waters were 9.3 powers of ten off on average (185% of their mean size), with a mean error of +9.3.", "log₁₀ K of exchange": {"ωB97M-V": 9.2, "PBE0-D3(BJ)": 9.8, "r²SCAN-D4": 11.7, "LC-ωPBE-D3(BJ)": 8.3}, "agreement": "The 4 methods agree in sign, and span 3.4, or 37% of ωB97M-V's value. They share the structures and the model of the water, whose errors aren't in that spread.", "in_another_continuum": {"ωB97M-V in C-PCM": 11.6}}], "free_energy's_parts_kJ_per_mol": {"ωB97M-V energy in a vacuum": -167.7, "ωB97M-V SMD solvation": 95.1, "B3LYP-D4 nuclear motion, with spin and symmetry": 20.2, "total with no outer waters": -52.5, "ωB97M-V change to the model with outer waters": -9.2, "total with 12 outer waters": -61.6}, "species": [{"species": "[TiO(C₆H₄O₂)(OH)₂]²⁻", "spin": "singlet", "coordination_number": 5, "shape": "distorted square pyramidal", "opposite_each_other": ["OH and phenolic O of C₆H₄O₂"], "bonds_to_the_centre": [{"donor": "phenolic O of C₆H₄O₂", "B3LYP-D4_lengths_Å": [2.038, 2.058], "ωB97M-V_bond_orders": [0.49, 0.46]}, {"donor": "O", "B3LYP-D4_lengths_Å": [1.692], "ωB97M-V_bond_orders": [1.67]}, {"donor": "OH", "B3LYP-D4_lengths_Å": [1.93, 1.952], "ωB97M-V_bond_orders": [0.72, 0.65]}], "ωB97M-V_charges_e": {"Ti": 1.38, "C₆H₄O₂": -1.37, "OH, on average": -0.56, "O": -0.88}, "most_positive_proton": {"on": "O", "ωB97M-V_charge_e": 0.378, "B3LYP-D4_bond_length_Å": 0.969}, "ωB97M-V_levels_eV": {"highest filled": -7.227, "lowest empty": 0.917}, "ωB97M-V_dipole_D": 13.08, "ωB97M-V_SMD_solvation_energy_kJ_per_mol": -829.6, "B3LYP-D4_zero_point_energy_kJ_per_mol": 300.0, "symmetry_number": 1, "searched": {"relaxations by the learned potential": 352, "constitutions ranked by DFT": 51, "forms that DFT began to relax": 18}, "other_forms": [{"form": "[Ti(C₆H₄O₂)(OH)₄]²⁻", "spin": "singlet", "shape": "octahedral", "donors": {"phenolic O of C₆H₄O₂": 2, "OH": 4}, "free_energy_above_it_with_no_outer_waters_kJ_per_mol": {"ωB97M-V": 12.3, "PBE0-D3(BJ)": 15.7, "r²SCAN-D4": 6.1, "LC-ωPBE-D3(BJ)": 21.6}}], "forms_compared_with_outer_waters": {"about": "Each is from its own search, and as DFT left it. Their free energies are by ωB97M-V and the learned potential's vibrations, and are unsure by about 10 kJ/mol. ", "forms": [{"form": "[TiO(C₆H₄O₂)(OH)₂]²⁻", "spin": "singlet", "shape": "square pyramidal", "donors": {"phenolic O of C₆H₄O₂": 2, "OH": 2, "O": 1}, "free_energy_kJ_per_mol": 0}, {"form": "[Ti(C₆H₄O₂)(OH)₄]²⁻", "spin": "singlet", "shape": "octahedral", "donors": {"phenolic O of C₆H₄O₂": 2, "OH": 4}, "free_energy_kJ_per_mol": 18}]}, "its_clusters_with_outer_waters": [{"hydrogen_bonds_given_to_the_outer_waters": 2, "hydrogen_bonds_taken_from_them": 7, "ωB97M-V_charge_on_them_e": -0.51, "B3LYP-D4_bonds_to_the_centre_Å": {"phenolic O of C₆H₄O₂": [2.044, 2.044], "O": [1.714], "OH": [1.902, 1.932]}, "ωB97M-V_chemical_potential_less_that_with_no_outer_waters_kJ_per_mol": -31.7}]}, {"species": "C₆H₆O₂", "spin": "singlet", "the_ligands'_movable_protons_are_on": {"phenolic O": 2}, "most_positive_proton": {"on": "O", "ωB97M-V_charge_e": 0.426, "B3LYP-D4_bond_length_Å": 0.97}, "ωB97M-V_most_negative_donor's_charge_e": -0.57, "ωB97M-V_levels_eV": {"highest filled": -8.312, "lowest empty": 1.026}, "ωB97M-V_dipole_D": 3.54, "ωB97M-V_SMD_solvation_energy_kJ_per_mol": -33.1, "B3LYP-D4_zero_point_energy_kJ_per_mol": 284.4, "symmetry_number": 1, "searched": {"relaxations by the learned potential": 132, "constitutions ranked by DFT": 1, "forms that DFT began to relax": 2}, "its_clusters_with_outer_waters": [{"hydrogen_bonds_given_to_the_outer_waters": 2, "hydrogen_bonds_taken_from_them": 3, "ωB97M-V_charge_on_them_e": 0.05, "ωB97M-V_chemical_potential_less_that_with_no_outer_waters_kJ_per_mol": 5.6}, {"hydrogen_bonds_given_to_the_outer_waters": 2, "hydrogen_bonds_taken_from_them": 3, "ωB97M-V_charge_on_them_e": 0.03, "ωB97M-V_chemical_potential_less_that_with_no_outer_waters_kJ_per_mol": 10.7}, {"hydrogen_bonds_given_to_the_outer_waters": 2, "hydrogen_bonds_taken_from_them": 3, "ωB97M-V_charge_on_them_e": 0.04, "ωB97M-V_chemical_potential_less_that_with_no_outer_waters_kJ_per_mol": 4.7}]}, {"species": "[Ti(C₆H₄O₂)₂(OH)₂]²⁻", "spin": "singlet", "coordination_number": 6, "shape": "distorted octahedral", "opposite_each_other": ["OH and phenolic O of C₆H₄O₂", "OH and phenolic O of C₆H₄O₂", "phenolic O of C₆H₄O₂ and phenolic O of C₆H₄O₂"], "bonds_to_the_centre": [{"donor": "phenolic O of C₆H₄O₂", "B3LYP-D4_lengths_Å": [1.986, 1.99, 2.027, 2.029], "ωB97M-V_bond_orders": [0.61, 0.59, 0.53, 0.53]}, {"donor": "OH", "B3LYP-D4_lengths_Å": [1.902, 1.927], "ωB97M-V_bond_orders": [0.81, 0.75]}], "ωB97M-V_charges_e": {"Ti": 1.46, "C₆H₄O₂, on average": -1.23, "OH, on average": -0.5}, "most_positive_proton": {"on": "O", "ωB97M-V_charge_e": 0.388, "B3LYP-D4_bond_length_Å": 0.968}, "ωB97M-V_levels_eV": {"highest filled": -7.264, "lowest empty": 0.855}, "ωB97M-V_dipole_D": 6.53, "ωB97M-V_SMD_solvation_energy_kJ_per_mol": -736.8, "B3LYP-D4_zero_point_energy_kJ_per_mol": 521.2, "symmetry_number": 1.0, "searched": {"relaxations by the learned potential": 528, "constitutions ranked by DFT": 61, "forms that DFT began to relax": 18}, "other_forms": [{"form": "[TiO(C₆H₄O₂)₂]²⁻", "spin": "singlet", "shape": "square pyramidal", "donors": {"phenolic O of C₆H₄O₂": 4, "O": 1}, "free_energy_above_it_with_no_outer_waters_kJ_per_mol": {"ωB97M-V": 11.1, "PBE0-D3(BJ)": 10.5, "r²SCAN-D4": 24.5, "LC-ωPBE-D3(BJ)": 1.0}}, {"form": "[Ti(C₆H₄O₂)(C₆H₅O₂)(OH)₃]²⁻", "spin": "singlet", "shape": "octahedral", "donors": {"phenolic O of C₆H₅O₂": 1, "phenolic O of C₆H₄O₂": 2, "OH": 3}, "the_ligands'_movable_protons_are_on": {"phenolic O": 1}, "free_energy_above_it_with_no_outer_waters_kJ_per_mol": {"ωB97M-V": 28.4, "PBE0-D3(BJ)": 32.6, "r²SCAN-D4": 30.5, "LC-ωPBE-D3(BJ)": 30.3}}], "B3LYP-D4_harmonic_wavenumbers_cm⁻¹": "22 42 57 87 113 151 176 185 198 218 220 231 253 268 275 308 330 358 379 465 467 484 489 495 539 549 554 578 582 582 602 603 604 623 636 754 754 766 766 820 825 868 869 877 878 939 940 982 983 1034 1034 1104 1105 1142 1143 1229 1230 1280 1284 1289 1295 1375 1376 1475 1476 1507 1510 1619 1620 1622 1622 3164 3164 3171 3172 3179 3180 3189 3189 3805 3809", "B3LYP-D4_atoms_Å": "Ti 0.000 0.000 0.000; O 1.260 -0.469 1.516; C 0.702 -0.594 2.723; C 1.362 -0.983 3.894; C 0.640 -1.077 5.097; C -0.728 -0.785 5.130; C -1.400 -0.392 3.959; C -0.689 -0.295 2.760; O -1.205 0.074 1.577; H 2.431 -1.211 3.860; H 1.155 -1.382 6.011; H -1.282 -0.862 6.069; H -2.469 -0.162 3.973; O 1.382 -0.592 -1.304; C 1.376 -1.889 -1.648; C 2.291 -2.499 -2.510; C 2.167 -3.871 -2.794; C 1.138 -4.621 -2.217; C 0.215 -4.016 -1.346; C 0.329 -2.651 -1.058; O -0.474 -1.958 -0.247; H 3.093 -1.902 -2.954; H 2.881 -4.348 -3.471; H 1.046 -5.687 -2.442; H -0.591 -4.597 -0.888; O 0.684 1.771 -0.117; O -1.481 0.478 -1.135; H 0.725 2.211 -0.979; H -2.072 -0.257 -1.355", "its_clusters_with_outer_waters": [{"hydrogen_bonds_given_to_the_outer_waters": 0, "hydrogen_bonds_taken_from_them": 9, "ωB97M-V_charge_on_them_e": -0.63, "B3LYP-D4_bonds_to_the_centre_Å": {"phenolic O of C₆H₄O₂": [1.969, 1.973, 2.008, 2.034], "OH": [1.905, 1.948]}, "ωB97M-V_chemical_potential_less_that_with_no_outer_waters_kJ_per_mol": -42.9}], "the_first_cluster's_B3LYP-D4_atoms_Å": "Ti 0.000 0.000 0.000; O 1.329 -0.057 1.505; C 0.835 0.062 2.744; C 1.573 0.014 3.929; C 0.900 0.128 5.157; C -0.489 0.284 5.199; C -1.238 0.336 4.010; C -0.571 0.232 2.788; O -1.153 0.269 1.574; H 2.658 -0.117 3.889; H 1.472 0.089 6.088; H -1.002 0.368 6.160; H -2.323 0.460 4.028; O 1.378 -0.704 -1.225; C 1.450 -2.039 -1.377; C 2.373 -2.709 -2.182; C 2.321 -4.111 -2.262; C 1.357 -4.828 -1.544; C 0.428 -4.159 -0.730; C 0.478 -2.766 -0.647; O -0.338 -2.003 0.105; H 3.121 -2.138 -2.739; H 3.040 -4.641 -2.891; H 1.324 -5.918 -1.613; H -0.329 -4.707 -0.164; O 0.514 1.773 -0.471; O -1.532 0.174 -1.191; H 0.559 1.965 -1.421; H -2.044 -0.637 -1.332; O -0.257 4.018 -2.813; H -0.524 3.119 -3.123; H -0.651 4.080 -1.915; O -3.425 1.995 -0.695; H -3.934 2.150 -1.505; H -2.720 1.333 -0.946; O -3.826 -0.101 1.258; H -2.869 0.031 1.471; H -3.988 0.599 0.595; O 3.928 0.307 0.880; H 2.990 0.115 1.142; H 4.076 -0.238 0.092; O 2.925 2.853 0.104; H 3.449 2.053 0.324; H 2.009 2.487 0.009; O 1.920 0.786 -3.470; H 1.814 0.263 -2.639; H 2.198 1.685 -3.177; O -0.429 -3.068 2.638; H -0.386 -2.640 1.747; H -0.510 -2.324 3.255; O -2.931 -4.238 2.107; H -3.110 -3.679 1.317; H -2.061 -3.896 2.411; O -0.811 1.386 -3.567; H -1.113 0.937 -2.740; H 0.139 1.129 -3.640; O 2.499 3.406 -2.657; H 2.737 3.274 -1.713; H 1.559 3.703 -2.647; O -3.061 -2.465 -0.082; H -2.083 -2.353 -0.017; H -3.419 -1.655 0.349; O -1.316 3.802 -0.160; H -0.641 3.084 -0.113; H -2.147 3.307 -0.332"}], "run_times": ["a search by a learned potential (OrbMol-v2, with a cheap continuum), with single points and forces by B3LYP-D4 in C-PCM water in PySCF (27 atoms): 948 s on 8 vCPUs (AMD EPYC).", "relaxation of the likeliest forms by B3LYP-D4 in C-PCM water, in PySCF, 2 runs (24 atoms): 859 to 870 s each on 8 vCPUs (AMD EPYC, Intel Xeon).", "a search by a learned potential (OrbMol-v2, with a cheap continuum and a closed-shell stand-in for the centre), with single points and forces by B3LYP-D4 in C-PCM water in PySCF (27 atoms): 1,196 s on 8 vCPUs (AMD EPYC).", "a search by a learned potential (OrbMol-v2, with a cheap continuum), with single points by B3LYP-D4 in C-PCM water in PySCF, 2 runs (3 to 14 atoms): 18 to 140 s each on 8 vCPUs (AMD EPYC).", "relaxation of the likeliest forms by B3LYP-D4 in C-PCM water, in PySCF, 2 runs (3 to 14 atoms): 17 to 51 s each on 4 vCPUs (AMD EPYC).", "vibrations by B3LYP-D4 in C-PCM water, in PySCF, 2 runs (3 to 14 atoms): 5 to 352 s each on 4 vCPUs (AMD EPYC).", "def2-TZVPD single points in PySCF, in four functionals in SMD water, and in ωB97M-V also in C-PCM and a vacuum, 7 runs (3 to 21 atoms): 11 to 1,048 s each on 4 vCPUs (AMD EPYC, Intel Xeon).", "vibrations by B3LYP-D4 in C-PCM water, in PySCF, 4 runs (18 to 29 atoms): 447 to 2,167 s each on 16 vCPUs (AMD EPYC).", "a search for forms with more bound waters by a learned potential (OrbMol-v2, with a cheap continuum), with single points by B3LYP-D4 in C-PCM water in PySCF, 2 runs (24 to 32 atoms): 78 to 147 s each on 8 vCPUs (AMD EPYC, Intel Xeon).", "a search of outer waters by a learned potential (OrbMol-v2, with a cheap continuum), 6 runs (50 to 65 atoms): 761 to 2,294 s each on 32 vCPUs (AMD EPYC, Intel Xeon).", "relaxation with outer waters by B3LYP-D4 in C-PCM water, in PySCF, 7 runs (50 to 57 atoms): 470 to 1,396 s each on 16 vCPUs (AMD EPYC, Intel Xeon).", "a search of outer waters by a learned potential (OrbMol-v2, with a cheap continuum), with a closed-shell stand-in for the centre, 3 runs (54 to 65 atoms): 1,577 to 2,197 s each on 32 vCPUs (AMD EPYC).", "def2-TZVPD single points in PySCF, in three functionals in SMD water, 2 runs (54 to 57 atoms): 1,294 to 1,433 s each on 32 vCPUs (AMD EPYC).", "vibrations with outer waters by B3LYP-D4 in C-PCM water, in PySCF, 12 runs (50 to 65 atoms): 1,084 to 4,745 s each on 32 vCPUs (AMD EPYC, Intel Xeon).", "def2-TZVPD single points in PySCF, in three functionals in SMD water, 3 runs (50 atoms): 753 to 996 s each on 16 vCPUs (AMD EPYC, Intel Xeon).", "a search by a learned potential (OrbMol-v2, with a cheap continuum), with single points and forces by B3LYP-D4 in C-PCM water in PySCF (38 atoms): 1,452 s on 16 vCPUs (AMD EPYC).", "relaxation of the likeliest forms by B3LYP-D4 in C-PCM water, in PySCF, 2 runs (32 to 35 atoms): 1,113 to 1,349 s each on 16 vCPUs (AMD EPYC).", "a search by a learned potential (OrbMol-v2, with a cheap continuum and a closed-shell stand-in for the centre), with single points and forces by B3LYP-D4 in C-PCM water in PySCF (38 atoms): 1,992 s on 16 vCPUs (AMD EPYC).", "def2-TZVPD single points in PySCF, in four functionals in SMD water, and in ωB97M-V also in C-PCM and a vacuum, 4 runs (26 to 29 atoms): 1,011 to 2,210 s each on 8 vCPUs (AMD EPYC, Intel Xeon).", "def2-TZVPD single points in PySCF, in four functionals in SMD water, and in ωB97M-V also in C-PCM and a vacuum, 2 runs (32 atoms): 1,033 to 1,067 s each on 16 vCPUs (AMD EPYC).", "vibrations by B3LYP-D4 in C-PCM water, in PySCF (32 atoms): 1,830 s on 32 vCPUs (AMD EPYC).", "relaxation with outer waters by B3LYP-D4 in C-PCM water, in PySCF, 2 runs (65 atoms): 1,029 to 1,350 s each on 32 vCPUs (AMD EPYC, Intel Xeon).", "def2-TZVPD single points in PySCF, in three functionals in SMD water (65 atoms): 1,644 s on 60 vCPUs (AMD EPYC)."]}